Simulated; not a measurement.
{"formula": "Sc4C2Bi", "space_group": "R-3m", "property": "plasma frequency and Fermi velocity", "method": {"name": "r²SCAN", "program": "The DFT code and BoltzTraP2 26.3.1", "known_error": "In our tests on 28 metals, its plasma frequencies missed the measured ones by 13% in the median and were mostly too high, most of all in the magnets Fe and FeSn, at 1.7 and 2.6 times the measured."}, "notes": ["BoltzTraP2 interpolated the bands from 484 irreducible k-points. The sums over the Fermi surface are at 300 K, without spin–orbit coupling. The plasma frequency is Drude's, unscreened. All electrons are taken to have one mean free path λ, which isn't calculated. Correlations that make electrons heavier are left out.", "These are the figures of the magnetic order that is given, and can change much with that order."], "caution": "The crystal's structure or ground state is in some doubt; see the notes after the results.", "structure": {"cell": {"a": 3.4, "c": 38.888}, "sites": [["Sc", "6c", 0, 0, 0.1269], ["Sc", "6c", 0, 0, 0.2682], ["C", "6c", 0, 0, 0.428], ["Bi", "3a", 0, 0, 0]], "relaxed_in": "r²SCAN", "starting_structure": "a calculated one from the Alexandria database"}, "values": {"plasma_frequency_eV": 3.37, "rms_fermi_velocity_1e5_m_per_s": 5.27, "resistivity_times_mean_free_path_1e-16_ohm_m2": 30.5, "lowest_plasma_frequency_eV": 1.17, "highest_plasma_frequency_eV": 4.05, "resistivity_times_mean_free_path_along_best_axis_1e-16_ohm_m2": 22.7, "resistivity_times_mean_free_path_along_worst_axis_1e-16_ohm_m2": 99.0}, "ground_state": {"method": "r²SCAN", "program": "dft", "energy_above_hull_meV_per_atom": 61, "magnetic_order": "antiferromagnetic"}, "notes_on_the_results": {"notes": ["The plasma frequency is 4.05 eV in the ab plane and 1.17 along c, with a root mean square of 3.37. On their own k-mesh, these sums have 0.29 states per eV and atom at the Fermi level.", "The resistivity times λ is 22.7 × 10⁻¹⁶ Ω m² in the ab plane and 99.0 along c, with a harmonic mean of 30.5.", "The remaining notes are on the crystal's structure and ground state.", "Only some starts reach its moments, and DFT often gives such a metal moments that the real one lacks, so this one's may not be real."]}, "run_times": {"this_property": ["r²SCAN single point with band energies, 5 runs (7 atoms, 675 k-points, spin-polarised): from 15 s (bands at 72 k-points) to 31 s (bands at 320 k-points) on 16 vCPUs (AMD EPYC), summing to 2.1 min.", "BoltzTraP2, band interpolation and Boltzmann transport, 3 runs (7 atoms, 8 bands): from 13 s (165 irreducible k-points) to 20 s (484 irreducible k-points) on 4 vCPUs (AMD EPYC), summing to 48 s.", "Together these used 36 vCPU-minutes."]}}